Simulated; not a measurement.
{"formula": "BaGeSe2", "space_group": "C2/c", "property": "band gap", "method": {"name": "HSE06, without phonons or spin–orbit coupling, but for the values that name the coupling", "program": "our DFT code", "known_error": "In our tests on 150 semiconductors to which it gave 1 to 4 eV, HSE06 missed the measured gap by 0.3 eV on average, and was up to about 1 eV too narrow in ionic ones."}, "notes": ["HSE06's band edges were sought on its k-mesh, at points where the ground state's bands lie at or near their edges, and where its own levels pointed to a narrower gap. So a place that symmetry doesn't fix is usually taken from those bands, and is only rough.", "Coordinates of k are in the reciprocal axes of the conventional cell."], "values": {"band_gap_eV": 2.17, "gap_type": "indirect", "valence_top_at": "zone-boundary point k = (0, 1, 0)", "conduction_bottom_at": "near k = (0.94, 0, −0.6)", "least_direct_gap_eV": 2.24, "least_direct_gap_at": "near k = (0.09, 1, −0.21)", "band_gap_with_spin_orbit_eV": 2.16}, "structure": {"cell": {"a": 8.681, "b": 9.564, "c": 7.184, "beta": 121.39}, "sites": [["Ba", "4e", 0, 0.142, 0.25], ["Ge", "4e", 0, 0.5774, 0.25], ["Se", "8f", 0.2165, 0.4103, 0.2301]], "relaxed_in": "r²SCAN+rVV10", "starting_structure": "a calculated one from the Alexandria database"}, "ground_state": {"method": "r²SCAN+rVV10", "program": "our DFT code", "energy_above_hull_meV_per_atom": 154, "band_gap_eV": 1.77, "magnetic_order": "none"}, "repeats": [{"of": "relaxation and ground state", "report": ["VASP relaxed BaGeSe₂ again in r²SCAN+rVV10, from our DFT code's structure but with its own starting spins, with VASP's own PAW files and energies of the elements. Our DFT code's values are in brackets.", "It has space group C2/c, with a = 8.715 Å (8.681 Å), b = 9.507 Å (9.564 Å), c = 7.202 Å (7.184 Å), β = 121.56° (121.39°), and no atom shifted by more than 0.025 Å within the cell.", "Formation energy: −1.246 eV per atom (−1.250).", "Volume: 31.78 Å³ per atom (31.82).", "Gap in HSE06: 2.12 eV (2.17).", "Gap in r²SCAN+rVV10: 1.73 eV (1.77).", "For the gap, VASP ran HSE06 on a coarse k-mesh. Its gap is corrected by the change in our DFT code's from that mesh to the ground state's, which is under 0.01 eV."], "run_times": {"this_calculation": ["The learned potential PET-OMat, finite-difference Hessian to precondition DFT's relaxation (8 atoms): 11 s on 4 vCPUs (AMD EPYC).", "Our DFT code, HSE06 single point with band energies (8 atoms, 12 k-points, bands at 3 k-points): 10 s on 16 vCPUs (AMD EPYC)."]}}, {"of": "a study of the band edges with spin–orbit coupling", "report": ["VASP calculated the crystal again in r²SCAN with spin–orbit coupling, self-consistently and with no atom moved. VASP's levels were taken at the k-points of our DFT code's edges. The bands without the coupling are our DFT code's.", "Band gap with the coupling: 1.80 eV, indirect, from a point near k = (0.13, 1, −0.12) to a point near k = (0.95, 0, −0.6). At the valence edge's k-point the direct gap is only 88 meV wider. Here k is in the reciprocal axes of the conventional cell.", "Without the coupling, neither edge is a threefold level that lies clear of the other bands, so no split-off energy is given.", "The crystal has an inversion, which with time reversal keeps every level twofold, so no band's spins are split."]}], "notes_on_the_results": {"notes": ["The gap with spin–orbit coupling is HSE06's, less the 0.01 eV that the coupling takes from the gap in r²SCAN on this structure."]}, "run_times": {"this_property": ["Our DFT code, HSE06 single point with band energies (8 atoms, 36 k-points, bands at 7 k-points): 15 s on 16 vCPUs (AMD EPYC).", "Our DFT code, r²SCAN single point, 2 runs (8 atoms): 7 s (36 k-points) and 17 s (175 k-points) on 4 vCPUs (AMD EPYC).", "Our DFT code, r²SCAN single point with band energies (8 atoms, 36 k-points, bands at 108 k-points): 11 s on 16 vCPUs (AMD EPYC).", "Our DFT code, r²SCAN single point with band energies, 3 runs (8 atoms, 36 k-points): from 7 s (bands at 10 k-points) to 11 s (bands at 41 k-points) on 4 vCPUs (AMD EPYC), summing to 27 s.", "Our DFT code, r²SCAN+SOC single point with band energies (8 atoms, 36 k-points, with a search for the band edges over many further k-points): 15 s on 16 vCPUs (AMD EPYC).", "Together these used 14 vCPU-minutes.", "Of these, the runs added for a study of the band edges with spin–orbit coupling (methods run: r²SCAN, r²SCAN+SOC) used 10 vCPU-minutes.", "A calculation may also rest on runs that weren't added for it."]}}